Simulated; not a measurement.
{"formula": "Sr9As4S15", "space_group": "R3m", "property": "spin–orbit splittings at the band edges", "method": {"name": "r²SCAN with spin–orbit coupling", "program": "dft", "known_error": "In our tests on 11 semiconductors with no atom heavier than tellurium, r²SCAN's split-off energies were typically 5% under the measured ones (in Carrier and Wei, arXiv:cond-mat/0403409), while its gaps are usually too narrow, and its spin splittings have had only one test against measurement (Sakano et al., arXiv:1205.3005)."}, "notes": ["The bands, and so the gap, were made self-consistent with spin–orbit coupling, with no atom moved.", "Coordinates of k are in the reciprocal axes of the conventional cell.", "The remaining notes are on the crystal's structure and ground state.", "The gap in r²SCAN+rVV10 is typically 20 to 30% too narrow, by our tests."], "values": {"r²SCAN_gap_without_the_coupling_eV": 2.23, "r²SCAN_gap_with_the_coupling_eV": 2.22, "valence_top_at": "zone-boundary point k = (0, 1, 0.5)", "conduction_bottom_at": "zone-boundary point k = (0.5, 0.5, 0)", "valence_spin_splitting_meV": 0, "valence_spin_splitting_coefficient_α_eV_Å": "under 0.05", "conduction_spin_splitting_meV": 0, "conduction_spin_splitting_coefficient_α_eV_Å": "under 0.05"}, "structure": {"cell": {"a": 18.093, "c": 7.6}, "sites": [["Sr", "9b", 0.0844, 0.9156, 0], ["Sr", "18c", 0.1065, 0.4221, 0.1534], ["As", "3a", 0, 0, 0.5822], ["As", "9b", 0.1923, 0.8077, 0.7145], ["S", "9b", 0.146, 0.854, 0.3019], ["S", "9b", 0.2522, 0.7478, 0.891], ["S", "9b", 0.2694, 0.7306, 0.3888], ["S", "18c", 0.0264, 0.4197, 0.5011]], "relaxed_in": "r²SCAN+rVV10", "starting_structure": "a guess, made by putting other elements into another crystal's structure, and relaxing or resizing it with learned potentials"}, "ground_state": {"method": "r²SCAN+rVV10", "program": "dft", "energy_above_hull_meV_per_atom": 0, "magnetic_order": "none"}, "notes_on_the_results": {"notes": ["Without the coupling, neither edge is a threefold level that lies clear of the other bands, so no split-off energy is given.", "Spins at the valence edge: the band's two branches lie within 1 meV of each other. Near the zone-boundary point k = (0, 1, 0.5) they have no splitting that is linear in k, or one with a coefficient under 0.05 eV Å.", "Spins at the conduction edge: the band's two branches lie within 1 meV of each other. Near the zone-boundary point k = (0.5, 0.5, 0) they have no splitting that is linear in k, or one with a coefficient under 0.05 eV Å. The fit gives about 0.040, which is too small to be resolved here."]}, "run_times": {"this_property": ["r²SCAN single point (28 atoms, 3×3×3 k-mesh): 35 s on 4 vCPUs (AMD EPYC).", "r²SCAN single point (28 atoms, 80 k-points): 17 s on 16 vCPUs (AMD EPYC).", "r²SCAN single point with band energies, 2 runs (28 atoms, 3×3×3 k-mesh): 27 s (bands at 22 k-points) and 36 s (bands at 29 k-points) on 16 vCPUs (AMD EPYC).", "r²SCAN+SOC single point with band energies (28 atoms, 3×3×3 k-mesh, with a search for the band edges over many further k-points): 2.1 min on 16 vCPUs (AMD EPYC).", "Together these used 58 vCPU-minutes."]}}